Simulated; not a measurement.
{"formula": "Zr3Ti2Bi3", "space_group": "P6_3/mcm", "property": "relaxed structure and formation energy", "method": {"name": "r²SCAN", "program": "dft", "known_error": "On compounds other than oxides and halides in our tests, it missed measured formation enthalpies by 0.06 eV per atom and volumes by 1.6% on average. Its competing phases and elements may have used any of our builds. Put on one zero, their energies agreed within 0.13 meV per atom in nine of ten, but about one magnetic run in fifty ended in another state."}, "notes": ["A learned potential took the relaxation's first steps, and DFT finished it. No distortion of lower symmetry was looked for, except any that an order of spins or orbitals brings, so the crystal may be unstable against one.", "The values with spin–orbit coupling rest on a further run, with no atom moved and the spins started along c. All the others leave it out. In our tests on four compounds of Pb, formation energies lay 0.12 eV per atom below measured enthalpies on average without the coupling, and 0.03 below with it.", "The hull is built from a list of measured and predicted phases of these elements, in the same method. Most of those were relaxed by a learned potential and then loosely by DFT, which in a few left the potential's cell as it was.", "In our tests the cohesive energies of 22 transition metals missed by 0.4 eV per atom on average, and a compound carries its elements' errors in proportion.", "Without spin–orbit coupling, which lowers free atoms of Tl, Pb, Bi and Po, the cohesive energy is too high.", "The states at the Fermi level are averaged over about 0.1 eV.", "The formation energy is relative to ω-Zr (lower in r²SCAN than its usual form), ω-Ti (lower in r²SCAN than its usual form) and rhombohedral Bi.", "Our list of phases has no other structure of this formula, so none was compared."], "caution": "Some of these results are doubtful; see the notes after them.", "values": {"formation_energy_eV_per_atom": -0.324, "energy_above_hull_meV_per_atom": 74, "cohesive_energy_eV_per_atom": 4.48, "band_gap_eV": 0.0, "states_at_fermi_level_per_eV_per_atom": 0.87, "unenhanced_sommerfeld_coefficient_mJ_per_K2_per_mol_of_atoms": 2.06, "density_g_per_cm3": 9.35, "volume_Å3_per_atom": 22.12, "magnetic_order": "ferromagnetic", "kind_of_order_is_decided_in_this_method": false, "net_moment_μB_per_formula_unit": 1.38, "formation_energy_with_spin_orbit_eV_per_atom": -0.283, "band_gap_with_spin_orbit_eV": 0.0, "states_at_fermi_level_with_spin_orbit_per_eV_per_atom": 0.86, "dimensions_of_bonding": 3, "is_polar": false, "nearest_neighbours_Å": {"Ti–Ti": 2.85, "Zr–Bi": 2.94}, "neighbours": {"Zr": "5 Bi (2 at 2.94, 1 at 3.09 and 2 at 3.16 Å), 6 Zr (2 at 3.47 and 4 at 3.48 Å) and 4 Ti at 3.60 Å", "Ti": "2 Ti at 2.85 Å, 6 Bi at 2.96 Å and 6 Zr at 3.60 Å", "Bi": "5 Zr (2 at 2.94, 1 at 3.09 and 2 at 3.16 Å), 4 Ti at 2.96 Å and 2 Bi at 3.33 Å"}, "lowest_mixture_of_other_formulas": [{"formula": "ZrBi", "space_group": "Cmcm", "share_of_atoms": 0.5, "formation_energy_eV_per_atom": -0.477, "structure_is_from": "the Materials Project"}, {"formula": "ZrTi2Bi", "space_group": "Cmcm", "share_of_atoms": 0.5, "formation_energy_eV_per_atom": -0.318, "structure_is_from": "Alexandria"}], "energy_above_that_mixture_meV_per_atom": 74}, "structure": {"cell": {"a": 8.469, "c": 5.699}, "sites": [["Zr", "6g", 0.2364, 0, 0.25], ["Ti", "4d", "1/3", "2/3", 0], ["Bi", "6g", 0.6016, 0, 0.25]], "relaxed_in": "r²SCAN", "before_relaxation": {"source": "a calculated one from the Alexandria database", "space_group": "P6_3/mcm", "cell": {"a": 8.507, "c": 5.716}, "sites": [["Zr", "6g", 0.2317, 0, 0.25], ["Ti", "4d", "1/3", "2/3", 0], ["Bi", "6g", 0.5996, 0, 0.25]]}}, "notes_on_the_results": {"notes": ["The magnetic order is undecided, since the lowest states are too close to rank with confidence. DFT often gives a metal weak moments that the real one lacks, so this one's may not be real."]}, "run_times": {"relaxation_and_ground_state": ["The learned potential PET-MAD, first guess at the structure, which DFT may not use (16 atoms): 20 s on 4 vCPUs (AMD EPYC).", "r²SCAN single point, 4 runs (16 atoms): from 20 s (150 k-points, light settings) to 2.7 min (150 k-points, spin-polarised, light settings) on 4 vCPUs (Intel Xeon), summing to 4.6 min.", "r²SCAN single point, 14 runs (spin-polarised): from 25 s (16 atoms, 6×6×6 k-mesh, light settings) to 2.8 min (16 atoms, 150 k-points, light settings) on 16 vCPUs (Intel Xeon), summing to 15 min.", "r²SCAN relaxation (16 atoms, 175 k-points, spin-polarised, 5 steps): 49 s on 16 vCPUs (Intel Xeon).", "r²SCAN single point with band energies (16 atoms, 324 k-points, bands at 78 k-points, spin-polarised): 70 s on 16 vCPUs (Intel Xeon).", "r²SCAN single point with density of states (16 atoms, 80 k-points, 640-point k-mesh for the density of states, spin-polarised): 43 s on 16 vCPUs (Intel Xeon).", "r²SCAN+SOC single point with density of states (16 atoms, 80 k-points, 640-point k-mesh for the density of states): 93 s on 16 vCPUs (Intel Xeon).", "Together these used 5.6 vCPU-hours."]}}